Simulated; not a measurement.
{"material": "amorphous Si₈₂Mg₁₈ oxide", "nominal_atomic_percent": {"Mg": 6.38, "O": 64.54, "Si": 29.08}, "how_its_cells_were_made": "The learned potential PET-MAD-S 1.6 cooled 6 melts of about 100 atoms (starting temperature 4000 to 4400 K) at 88 to 96 K/ps, with its pressure corrected to DFT's, to 45% of their starting temperature, and then to 300 K in a few ps. VASP, in r²SCAN+rVV10 without spin, then relaxed each glass's atoms and volume at 0 K. Springs kept the hot anions from pairing. So fast a quench leaves more disorder than a real glass has, and the composition may really crystallise or unmix.", "cell": "Number 1 of 6. One cell's values scatter about the glass's.", "atoms_in_the_cell": {"Mg": 6, "O": 64, "Si": 29}, "structure": {"method": "A learned potential's quench, last relaxed in r²SCAN+rVV10 by our DFT code.", "cubic_cell_side_angstrom": 11.219, "positions_angstrom": {"Mg": [[8.2, 10.5, 11.13], [7.72, 4.39, 1.43], [8.08, 7.19, 10.22], [2.19, 3.5, 4.39], [9.88, 5.35, 4.94], [9.12, 6.75, 7.66]], "O": [[8.55, 5.52, 9.24], [10.62, 2.48, 1.61], [2.81, 5.48, 3.4], [10.58, 0.9, 8.47], [4.16, 0.45, 7.35], [5.44, 9.73, 8.88], [2.92, 2.37, 5.74], [4.41, 0.72, 9.92], [4.96, 8.53, 1.23], [7.44, 0.92, 10.75], [8.27, 3.5, 10.89], [1.59, 0.42, 6.96], [3.54, 5.3, 7.92], [8.03, 6.23, 0.95], [0.95, 8.57, 10.11], [5.74, 7.33, 10.22], [10.33, 5.35, 6.91], [9.54, 0.11, 1.26], [10.3, 3.4, 9.25], [2.31, 7.66, 8.0], [7.4, 7.88, 8.38], [9.08, 9.81, 4.31], [2.41, 9.86, 2.97], [10.43, 11.12, 6.06], [6.33, 2.67, 4.44], [1.48, 5.13, 1.24], [0.51, 4.25, 5.08], [0.25, 9.47, 1.52], [10.38, 0.78, 3.58], [6.98, 8.03, 2.8], [10.18, 10.12, 10.45], [1.34, 3.86, 7.62], [8.22, 2.11, 2.61], [8.33, 1.16, 5.04], [2.83, 10.08, 8.97], [3.9, 6.19, 0.95], [6.15, 4.37, 2.4], [4.01, 0.6, 2.41], [5.91, 2.9, 9.87], [0.79, 0.56, 0.42], [3.34, 8.0, 10.43], [3.34, 3.09, 9.27], [0.24, 8.62, 3.98], [4.94, 4.91, 4.76], [8.19, 2.2, 8.54], [8.08, 8.69, 0.44], [9.47, 7.27, 5.23], [1.12, 3.06, 11.0], [1.87, 7.54, 2.1], [5.07, 9.8, 3.52], [8.71, 3.92, 4.39], [4.62, 7.29, 3.56], [4.01, 3.09, 3.2], [3.33, 11.13, 4.98], [3.23, 6.7, 5.72], [1.95, 2.23, 2.16], [10.52, 5.07, 11.07], [4.07, 2.52, 0.55], [1.75, 5.21, 9.81], [0.04, 9.7, 8.01], [4.89, 7.51, 7.61], [10.29, 2.76, 6.75], [9.48, 7.75, 2.62], [9.8, 7.8, 9.2]], "Si": [[2.35, 8.59, 9.33], [3.49, 6.79, 7.32], [5.89, 8.15, 8.71], [7.94, 2.54, 4.24], [3.0, 0.89, 6.25], [4.24, 10.85, 8.74], [8.14, 7.67, 1.7], [0.84, 2.08, 0.98], [0.12, 11.18, 7.37], [9.63, 1.4, 2.28], [3.95, 6.13, 4.41], [9.38, 4.46, 10.05], [2.56, 6.12, 1.89], [1.19, 8.87, 2.69], [7.42, 2.3, 10.0], [0.07, 4.09, 6.64], [3.59, 2.08, 2.01], [9.52, 0.08, 4.79], [4.53, 7.46, 0.11], [3.7, 10.67, 3.51], [4.43, 2.31, 10.18], [9.83, 8.35, 4.11], [5.45, 3.79, 3.67], [10.9, 10.63, 0.61], [9.79, 2.28, 8.2], [5.44, 8.43, 2.78], [0.87, 4.67, 11.04], [10.79, 8.99, 9.38], [2.49, 4.32, 8.64]]}}, "density": {"method": "The volume that VASP's r²SCAN+rVV10 gave after the learned potential's quench.", "known_error": "It was 4% from the measured density (root mean square) in 45 oxide glasses and dense films.", "g_per_cm3": 2.33}, "thermal_conductivity": {"method": "Calculated by the harmonic theory of Allen and Feldman, in r²SCAN+rVV10 without spin, by our plane-wave PAW DFT code. That relaxed the cell's atoms again at its volume, to 0.003 eV/Å, and found its force constants by perturbation theory, at 500 eV and Γ. They were interpolated to 4×4×4 wavevectors, with the long-ranged forces of the Born charges. A mode's diffusivity sums its couplings to the others by the heat flux, and we gave that sum's delta function a Gaussian's standard deviation of 1.5 meV, which is four spacings of the lower half of the modes. The modes have Bose–Einstein statistics, and the structure is frozen at every temperature. Anharmonicity, the long free paths of sound waves, any electrons' heat and a film's interfaces are left out.", "known_error": "It usually reads low, and it failed its check on films. For about 55 bulk oxide glasses at room temperature, it gave a median 0.8 of the measured value, and 0.65 to 1.1 for eight in ten. About a quarter of those were measured as diffusivities, which we multiplied by our own heat capacities. For 19 oxide and nitride films the median was 0.8 too, but that range was 0.5 to 1.6, and it predicted the changes between one laboratory's films no better than assuming none. In–Zn and In–Ga–Zn oxides read 0.45 to 0.75, and no oxide of Hf or Zr could be checked. Other temperatures are nearly unchecked, and the cold values can be much lower still, as Si₃N₄'s was at 100 K.", "at_300_k_w_per_m_k": 0.943, "along_x_y_and_z_at_300_k_w_per_m_k": [0.88, 1.05, 0.898], "by_temperature_w_per_m_k": {"100 K": 0.486, "150 K": 0.669, "200 K": 0.792, "250 K": 0.879, "300 K": 0.943, "400 K": 1.03, "500 K": 1.08, "600 K": 1.12}}, "dielectric_response": {"method": "Perturbation theory in r²SCAN+rVV10 by our DFT code, on a shifted 2×2×2 mesh, with the ions' part from the harmonic modes at Γ. One soft mode can dominate that part in a cell.", "known_error": "These weren't themselves checked against measurements. In 356 oxide cells both constants were a median 2% above those of a method in VASP, whose static constant erred by about 25% against measured oxides. That one was 1.6 to 1.8 times too high for five of nine films with much La or Zr, and only 0.4 to 0.6 of the four highest measured constants, those of Nb₂O₅, SrTa₂O₆, LaLuO₃ and a bismuth borate.", "electronic_dielectric_constant": 2.24, "static_dielectric_constant": 5.0, "mean_born_charges_e": {"Mg": 2.03, "O": -1.63, "Si": 3.17}}, "run_times": ["r²SCAN+rVV10 relaxation, perturbation theory with a field and Allen–Feldman sums in our DFT code (99 atoms): 434 s on 16 vCPUs (AMD EPYC)."]}